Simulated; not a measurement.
{"formula": "MgCdTe2", "space_group": "I-42d", "property": "point defect", "of": {"defect": "Li on Mg's site"}, "method": {"name": "HSE06 supercell at one k-point, with the atoms held where r²SCAN+rVV10 left them after a search in PBEsol, and corrected for its size", "program": "VASP 6.6.1, with our DFT code for the band gap and the permittivities, and pydefect 0.10.1 for the correction", "known_error": "Only two deep acceptors' levels were checked, which were 0.06 and 0.13 eV deeper than measured; it binds localised holes less deeply than our study in r²SCAN, by up to 2 eV in the widest gaps."}, "notes": ["Charges from +3 to −1 were calculated, in a supercell of 48 atoms whose images lie 12.1 Å apart. There, at one mean-value k-point, away from Γ, VASP relaxed 15 defect structures with PBEsol, and then, with r²SCAN+rVV10, the best at each charge that the defect held. A relaxation stops, often at its first step in the second functional, once it is predicted to gain under 4 meV more in the first or 8 meV in the second, and that gain is counted. One that runs out of steps may have up to 50 meV left. The size correction (after Kumagai and Oba) uses a static permittivity of 8.6 to 8.7 by axis.", "This Li has no valence electron left to give once the defect's charge is −1, so at +1 the further holes are on the host's atoms, some of which may have formed a new bond. Only the nearest neighbours are listed, so longer bonds may be left out.", "The remaining notes are on the crystal's structure and ground state.", "The gap in r²SCAN+rVV10 is typically 20 to 30% too narrow, by our tests.", "With spin–orbit coupling a gap in r²SCAN+rVV10 is usually too narrow, so it needn't be nearer the real one than the gap without."], "caution": "Some of these results are doubtful; see the notes after them.", "structure": {"cell": {"a": 6.471, "c": 12.977}, "sites": [["Mg", "4a", 0, 0, 0], ["Cd", "4b", 0, 0, 0.5], ["Te", "8d", 0.2441, 0.25, 0.125]], "relaxed_in": "r²SCAN+rVV10", "starting_structure": "a calculated one from the Materials Project"}, "values": {"host_band_gap_eV": 2.45, "stable_charges": null, "transition_levels": [{"charges": "+1/-1", "above_valence_band_eV": null, "below_conduction_band_eV": null}]}, "ground_state": {"method": "r²SCAN+rVV10", "program": "our DFT code", "energy_above_hull_meV_per_atom": 3, "magnetic_order": "none"}, "notes_on_the_results": {"notes": ["VASP then ran HSE06 on four of the defect's structures and on the perfect cell, with the atoms held. Those are the states that were stable in r²SCAN or might become so, and the hybrid hasn't tested any other charge. The valence-band top is the perfect cell's highest level, moved by r²SCAN's step from its k-point to the true top, and the gap of 2.5 eV is HSE06's by our DFT code. These values leave out spin–orbit coupling, which narrows the ground state's gap by 0.26 eV.", "As the Fermi level rises through the gap, the defect's charge seems to go from +1 to −1. (+1/−1) isn't settled: at a charge of 0, the study in r²SCAN, with self-interaction taken out, traps its hole, and the hybrid binds it less than that study does, and by under 0.6 eV if at all, on a structure from that study. Whatever that state's energy, the charges +1 and −1 cross 0.34 eV above the valence-band top and 2.11 eV below the conduction-band bottom, so the acceptor level is at least that deep. The charge of +1 may not be stable at all, since the state at a charge of 0 may lie lower.", "Counting from the valence-band top, the study from r²SCAN+rVV10's energies, in the same gap, has (0/−1) at 0.42 eV. That study's energy at a charge of 0 isn't plain r²SCAN's, whose self-interaction tends to spread a carrier. The trapped hole's energy is taken from its orbital, as calculated in the same structure without that carrier.", "At a charge of −1, it has 4 Te at 2.71 Å, where Mg had 4 Te at 2.78 Å. At a charge of +1, it has 4 Te at 2.61 to 2.79 Å, where Mg had 4 Te at 2.78 Å, and lies 0.5 Å off the site, and 2 Te atoms have moved 0.9 Å off their sites.", "With self-interaction taken out, the study in r²SCAN traps a hole 0.42 eV from the valence-band top, at a charge of 0. Methods can differ by half an eV or more on such a carrier, even on one structure.", "These further numbers aren't settled. A state at a charge of 0 isn't counted, since a carrier is bound less than in r²SCAN with its self-interaction taken out. If it is counted, then by HSE06's own states, at +1, 0 and −1, the metastable (0/−1) lies 0.17 eV above the valence-band top. At a charge of 0 another structure lies 0.01 eV lower, but there a carrier has a wide orbital, which in so small a cell gains too much by exchange with itself.", "No starting structure put a second hole into the first one's distortion, so a state with two may lie lower than any here, which would deepen its level or add one.", "HSE06 often makes so wide a gap too narrow, by a few tenths of an eV or, in the widest, by over 2 eV, so levels may lie further from one edge or both than is given, and one just inside the true gap may be missed."]}, "run_times": {"this_property": ["Our DFT code, r²SCAN single point, 2 runs (8 atoms): 8 s (32 k-points) and 11 s (147 k-points) on 4 vCPUs (AMD EPYC).", "Our DFT code, r²SCAN single point with band energies, 3 runs (8 atoms): from 6 s (32 k-points, bands at 3 k-points) to 11 s (32 k-points, bands at 39 k-points) on 4 vCPUs (AMD EPYC), summing to 27 s.", "Our DFT code, HSE06 single point (8 atoms, 32 k-points): 25 s on 16 vCPUs (AMD EPYC).", "Our DFT code, r²SCAN DFPT Γ-point phonons, permittivity and Born charges with their ground state (8 atoms, 75 k-points, further k-points of its own for the field's response): 50 s on 16 vCPUs (AMD EPYC).", "pydefect, finite-size charge corrections, 24 runs: 2 to 3 s each on 4 vCPUs, summing to 50 s.", "Its runs, timed or not, include those on the perfect crystal, and the semilocal search for the defect's structures."]}}